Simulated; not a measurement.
{"formula": "Hf2Pt3", "space_group": "I4/mmm", "property": "electron–phonon coupling and superconductivity", "method": {"name": "An attempt at harmonic phonons and their coupling to the electrons by linear response in r²SCAN, without spin–orbit coupling", "program": "dft", "known_error": "In our tests, several metals that have been made had an imaginary phonon in PBEsol, and of the 48 that didn't, three had one in r²SCAN."}, "values": {"electron_phonon_coupling_lambda": null, "superconducting_temperature_K": null}, "structure": {"cell": {"a": 3.463, "c": 14.693}, "sites": [["Hf", "4e", 0, 0, 0.3891], ["Pt", "2a", 0, 0, 0], ["Pt", "4e", 0, 0, 0.1945]], "relaxed_in": "r²SCAN", "starting_structure": "a calculated one from the Materials Project"}, "ground_state": {"method": "r²SCAN", "program": "dft", "energy_above_hull_meV_per_atom": 15, "magnetic_order": "none"}, "notes_on_the_results": {"notes": ["No value is given. In r²SCAN it has an imaginary harmonic phonon, of 3.4i meV at q = (0.4, 0.4, 0) in the reciprocal axes of the cell that is given. The crystal may distort, or be held by its atoms' own motion, or the functional may be wrong. A mode this small can also come from too few k-points. In that phonon, Pt has 90% of the atoms' mean square displacement and Hf 10%. That displacement is 100% in the plane of a and b. Of the mean square motion between Pt and its nearest neighbours (Hf and Pt), 12% is along the bonds and the rest across them. Spin–orbit coupling is left out, which may matter with Pt."]}, "run_times": {"this_property": ["r²SCAN single point, 2 runs (5 atoms): 3 s (100 k-points) and 6 s (1,125 k-points) on 4 vCPUs (Intel Xeon 6975P-C).", "r²SCAN relaxation (5 atoms, 512 k-points, 3 steps): 12 s on 4 vCPUs (Intel Xeon 6975P-C).", "r²SCAN DFPT electron–phonon coupling with its ground state, Boltzmann resistivity and Eliashberg equations, stopped early after an imaginary phonon (5 atoms, 200 k-points, 25-point q-mesh): 46 s on 60 vCPUs (AMD EPYC).", "Together these used 47 vCPU-minutes."]}}